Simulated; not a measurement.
{"formula": "Ba3Ag2In", "space_group": "Cmmm", "property": "optical response and colour of a metal", "method": {"name": "r²SCAN", "program": "dft", "known_error": "In our tests on 21 metals, its reflectance near 633 nm missed the measured one by 4 percentage points in the median, but by 19 to 28 in copper, TiN and AuAl₂, and in an earlier test by 38 in VN."}, "notes": ["The spectrum is that of independent particles, without local fields or spin–orbit coupling. The free electrons' damping isn't calculated, but taken as 0.1 eV. The transitions between bands are smeared by 0.1 eV, and their lifetimes, which would smooth peaks and dips, are left out.", "A reflectance is a flat surface's at normal incidence, and the colour is that of its mirror reflection in daylight. They and ε are means over polarisations. The film is free-standing and has that mean ε, and the sunlight is AM1.5G. The sphere is far smaller than the wavelength, and a value for a range is a mean over photon energy. The dip is the lowest clear local minimum from 390 to 750 nm, and its place is only rough.", "r²SCAN puts the filled d bands of Ag too high, so any transitions from them begin too low, in a true metal by some tenths of an eV.", "The lowest plasmon is taken as the first energy at which ε₁ rises through zero with an ε₂ under 2, or under 5 if that zero is sharp. The strongest peak of energy loss can lie far higher."], "values": {"unscreened_plasma_energy_of_free_electrons_eV": 3.29, "least_unscreened_plasma_energy_over_polarisations_eV": 2.65, "polarisation_of_plasmon_and_onset": "along c", "lowest_plasmon_eV": 6.63, "interband_onset_eV": null, "reflectance_percent": {"450 nm": 50, "550 nm": 37, "633 nm": 41, "650 nm": 43}, "permittivity_at_633_nm": {"ε1": -1.1, "ε2": 7.8}, "dip_in_reflectance": {"wavelength_nm": 570, "reflectance_percent": 35}, "interband_ε2": {"0.5 eV": 50, "0.75 eV": 48, "1 eV": 25, "1.25 eV": 16, "1.5 eV": 9.1, "2 eV": 7.5, "3 eV": 7.8, "5 eV": 4.3}, "plasmonic_quality_−ε1/ε2_at_633_nm": 0.14, "colour_CIELAB": {"L*": 68, "a*": 5, "b*": -11, "C*": 12}, "sunlight_absorbed_by_an_opaque_piece_percent": 45, "daylight_through_a_10_nm_film_percent": 44, "width_of_hyperbolic_range_eV": 0.0, "absorption_of_a_small_sphere_in_water_um2_per_um3": {"400 to 700 nm": 27, "700 to 1350 nm": 11}, "mean_interband_ε2_from_800_to_2500_nm": 29}, "structure": {"cell": {"a": 5.924, "b": 17.716, "c": 4.081}, "sites": [["Ba", "2a", 0, 0, 0], ["Ba", "4i", 0, 0.3299, 0], ["Ag", "4j", 0, 0.161, 0.5], ["In", "2c", 0.5, 0, 0.5]], "relaxed_in": "r²SCAN", "starting_structure": "a calculated one from the Alexandria database"}, "ground_state": {"method": "r²SCAN", "program": "dft", "energy_above_hull_meV_per_atom": 38, "magnetic_order": "none"}, "notes_on_the_results": {"notes": ["The free electrons' plasma energy is 3.29 eV (3.3 along a, 2.7 along b and 3.8 along c). The plasmon is given for light polarised along c, where the crystal conducts best. That polarisation's ε₁ first rises through zero at 1.99 eV, but with an ε₂ of 7.4 that is too damped to count as a plasmon. The lowest zero that is sharp, or has little loss, is the plasmon at 6.63 eV. By axis, the lowest plasmons are: 6.51 eV (a zero at 0.55 eV is too damped) along a, 6.54 eV (a zero at 0.34 eV is too damped) along b and 6.63 eV (a zero at 1.99 eV is too damped) along c.", "Up to 8 eV, the mean ε₂ of the transitions between bands has local peaks of 55 at 0.6 eV, 11 at 2.6 eV and 2.2 at 6.9 eV. For light polarised along c, the ε₂ of the transitions between bands is already over 1 at 0.3 eV, the lowest energy that is looked at, so no onset is given. A clear window, in which it stays under 1 just above the plasmon, is looked for only where the plasmon lies under 5 eV.", "At 633 nm, depending on the polarisation, it reflects 45% along a, 40% along b and 39% along c, a contrast of 6 points.", "Between 0.5 and 5 eV, a small sphere of it in water absorbs with its most prominent peak at 3.76 eV, where its cross-section for each volume is 89 μm² per μm³ and ε is −2.1 + 3.5i for the polarisation that absorbs most. The sphere's plasmon needs ε₁ near −3.5 and a small ε₂.", "From 4.11 eV to 4.49 eV, ε₁ is negative for one polarisation and positive for another, and that is the widest of several such stretches. But to count as hyperbolic it has to be larger in size than ε₂ in both, and no such range is 0.05 eV wide. Within that stretch it comes nearest at 4.28 eV, where ε is 0.74 + 4.0i along a, −1.1 + 3.6i along b and −1.1 + 4.5i along c."]}, "run_times": {"this_property": ["r²SCAN single point with independent-particle optics (6 atoms, 288 k-points, 144-point k-mesh for the optics, 115 bands, k·p interpolation between the k-points): 69 s on 4 vCPUs (AMD EPYC)."]}}